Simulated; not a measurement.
{"formula": "Cs2TlSc3F12", "space_group": "R-3m", "property": "spin–orbit splittings at the band edges", "method": {"name": "r²SCAN with spin–orbit coupling", "program": "dft", "known_error": "In our tests on 11 semiconductors with no atom heavier than tellurium, r²SCAN's split-off energies were typically 5% under the measured ones (in Carrier and Wei, arXiv:cond-mat/0403409), while its gaps are usually too narrow, and its spin splittings have had only one test against measurement (Sakano et al., arXiv:1205.3005)."}, "notes": ["The bands, and so the gap, were made self-consistent with spin–orbit coupling, with no atom moved.", "The crystal has an inversion, which with time reversal keeps every level twofold, so no band's spins are split.", "Coordinates of k are in the reciprocal axes of the conventional cell.", "The remaining notes are on the crystal's structure and ground state.", "The gap of a halide in r²SCAN is typically 25 to 35% too narrow, by our tests."], "structure": {"cell": {"a": 7.806, "c": 19.143}, "sites": [["Cs", "6c", 0, 0, 0.3808], ["Tl", "3a", 0, 0, 0], ["Sc", "9d", 0.5, 0, 0.5], ["F", "18h", 0.1253, 0.8747, 0.1549], ["F", "18h", 0.148, 0.852, 0.7316]], "relaxed_in": "r²SCAN", "starting_structure": "a calculated one from the Alexandria database"}, "values": {"r²SCAN_gap_without_the_coupling_eV": 5.43, "r²SCAN_gap_with_the_coupling_eV": 5.41, "valence_top_at": "near k = (0, 0.38, 1.37)", "conduction_bottom_at": "Γ", "valence_spin_splitting_meV": 0, "valence_spin_splitting_coefficient_α_eV_Å": 0, "conduction_spin_splitting_meV": 0, "conduction_spin_splitting_coefficient_α_eV_Å": 0}, "ground_state": {"method": "r²SCAN", "program": "dft", "energy_above_hull_meV_per_atom": 13, "magnetic_order": "none"}, "notes_on_the_results": {"notes": ["Without the coupling, neither edge is a threefold level that lies clear of the other bands, so no split-off energy is given."]}, "run_times": {"this_property": ["r²SCAN+SOC single point with band energies (18 atoms, 3×3×3 k-mesh, with a search for the band edges over many further k-points): 6 s on 16 vCPUs (AMD EPYC)."]}}